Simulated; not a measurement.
{"formula": "SrLa3Cr4O12", "space_group": "Cm", "property": "Bader charges", "method": {"name": "r²SCAN+U (U = 1 eV on Cr), with Bader's analysis of the density", "program": "our DFT code", "known_error": "In our tests on over 100 crystals, our DFT code's and VASP's mean charges of an element differed by 0.01 e in the median, and by about 0.3 e at most, in perchlorates, where our DFT code's match a calculation with all the electrons."}, "notes": ["A Bader charge is not an oxidation state: in a salt it's usually smaller, and in an alloy it also counts how the atoms share the space.", "Our own script averages the atoms' charges, and gives any maximum of the density on a bond between two like atoms of a non-metal or metalloid to those atoms.", "Electrons between the atoms, as in an electride, count as an atom's unless the density has a maximum there.", "The remaining notes are on the crystal's structure and ground state.", "r²SCAN+U can choose the wrong magnetic order, or give one to a crystal that really has none."], "caution": "The crystal's structure or ground state is in some doubt; see the notes after the results.", "values": {"mean_charges_e": {"Sr": 1.61, "La": 2.15, "Cr": 1.92, "O": -1.31}, "mean_basin_volumes_Å3": {"Sr": 15.2, "La": 17.1, "Cr": 7.1, "O": 11.4}}, "structure": {"cell": {"a": 7.792, "b": 7.65, "c": 7.78, "beta": 90.5}, "sites": [["Sr", "2a", 0, 0, 0], ["La", "2a", 0.0008, 0, 0.4942], ["La", "2a", 0.4947, 0, 0.4981], ["La", "2a", 0.5034, 0, 0.9945], ["Cr", "4b", 0.2491, 0.2499, 0.2462], ["Cr", "4b", 0.2489, 0.2498, 0.7487], ["O", "2a", 0.2262, 0, 0.7753], ["O", "2a", 0.2864, 0, 0.2187], ["O", "2a", 0.7161, 0, 0.2806], ["O", "2a", 0.7745, 0, 0.7094], ["O", "4b", 0.2446, 0.2829, 0.9977], ["O", "4b", 0.2488, 0.2152, 0.4974], ["O", "4b", 0.4992, 0.2182, 0.7444], ["O", "4b", 0.4989, 0.2806, 0.2554]], "relaxed_in": "r²SCAN+U (U = 1 eV on Cr)", "starting_structure": "a calculated one from the Materials Project"}, "ground_state": {"method": "r²SCAN+U", "program": "our DFT code", "energy_above_hull_meV_per_atom": 7, "magnetic_order": "antiferromagnetic"}, "notes_on_the_results": {"notes": ["The remaining notes are on the crystal's structure and ground state.", "The crystal's relaxation began in space group P1 with 20 atoms in the primitive cell, and ended within 0.03 Å of the higher symmetry of space group Cm.", "The ground state's Fermi level lies about 0.3 eV below a gap of about 2.0 eV, with 2 holes between them for every 40 atoms. A functional without exact exchange, or a high symmetry, can spread out a carrier that the real crystal traps.", "The crystal comes out as a metal with its U, which suits insulators: a U favours moments, and an order of charges or orbitals that would open a gap can be missed."]}, "run_times": {"this_property": ["Our DFT code, r²SCAN+U single point with Bader charges (40 atoms, 200 k-points, spin-polarised): 2.8 min on 32 vCPUs (AMD EPYC)."]}}